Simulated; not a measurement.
{"material": "amorphous Zn₅₂In₂₆Sn₁₅Si₇ oxide", "family": "amorphous oxide semiconductors", "design": {"base": "Zn", "second": "Si", "second_percent": 7, "third": "In", "third_percent": 26, "fourth": "Sn", "fourth_percent": 15}, "nominal_atomic_percent": {"In": 11.06, "O": 57.45, "Si": 2.98, "Sn": 6.38, "Zn": 22.13}, "method": "The learned potential PET-MAD-S 1.6 cooled 6 melts of about 100 atoms (starting temperature 2900 to 3200 K) at 64 to 71 K/ps, with its pressure corrected to DFT's, to 45% of their starting temperature, and then to 300 K in a few ps. r²SCAN+rVV10 then relaxed each glass's atoms and volume at 0 K. Springs kept the hot anions from pairing. So fast a quench leaves more disorder than a real glass has, and the composition may really crystallise or unmix. VASP then calculated the cells in r²SCAN+rVV10 at one k-point, without spin. A cell counts as relaxed if no force is over 0.15 eV/Å. A learned potential proposes how the ions follow a strain or a field, and directions in which it slides are pinned. That can leave one cell's modulus a fifth too high. The moduli are Voigt's averages, an upper bound. Neighbours are counted within 1.32 times the cation's usual distance to its three nearest anions, and their means are over the cations. The mean bond length averages each kind of bond's median. The formation energy is from the elements' crystals and molecules, whose runs had their own cutoff and k-meshes, with no correction. The electrons' responses are plain r²SCAN's. ε∞ is from our DFT code, by perturbation theory on a 3×3×3 mesh, with the cells as VASP had relaxed them. The ions' part of κ is VASP's, with Born charges from a finite field at one k-point. The spectrum is VASP's, of independent electrons on a 3×3×3 mesh, with the empty bands raised by HSE06's shift. Tauc's line is fitted where α is 30,000 to 200,000 per cm, and no gap is given where it ends well below the cells' lowest transitions. The index is at 633 nm, from our DFT code's ε∞, with that spectrum's dispersion.", "check_against_measurements": {"summary": "Against measurements on dense films and bulk glasses of oxides and oxynitrides, this method's mean error, and its root-mean-square error in a change, were: density 1% low and 5% (45 cases); Young's modulus 18% low and 21% (29 cases); index 1% high and 3% (34 cases); dielectric constant κ 3% low and 37% (76 cases); Tauc gap 13% low and 23% (31 cases, and 1 with no value). Over amorphous materials of all sorts, they were 1% high and 2% for 50 bond lengths, and 1% high and 13% for 53 coordination numbers. No formation energy or thermal conductivity was compared. Those cases had ε∞ from VASP's finite field at one k-point, so the index and κ with our DFT code's ε∞ haven't been compared with measurements.", "properties": {"density": {"bar": "met", "least_change_taken_as_resolved": "12%"}, "Young's modulus": {"bar": "missed, with an error in a change of 21% (23% among films), against a bar of 11% and 64% for predicting no change", "least_change_taken_as_resolved": "26%"}, "refractive index": {"bar": "missed, with an error in a change of 4.1% among films, against a bar of 3.5% and 19% for predicting no change", "least_change_taken_as_resolved": "7%"}, "dielectric constant κ": {"bar": "missed, with an error in a change of 37% (45% among films), against a bar of 15% and 90% for predicting no change", "least_change_taken_as_resolved": "57%"}, "mean bond length": {"bar": "missed, with an error in a change of 2.7% among films, against a bar of 2% and 22% for predicting no change", "least_change_taken_as_resolved": "4%"}, "mean coordination number": {"bar": "missed, with an error in a change of 13% (15% among films), against a bar of 10% and 69% for predicting no change", "least_change_taken_as_resolved": "17%"}}}, "density_g_per_cm3": {"mean": 5.975, "standard_error": 0.038, "cells": 6}, "youngs_modulus_gpa": {"mean": 99.874, "standard_error": 2.859, "cells": 6}, "refractive_index": {"mean": 2.097, "standard_error": 0.011, "cells": 4}, "static_dielectric_constant": {"mean": 13.864, "standard_error": 0.519, "cells": 4}, "mean_coordination": {"mean": 4.875, "standard_error": 0.02, "cells": 6}, "mean_bond_length_angstrom": {"mean": 2.033, "standard_error": 0.004, "cells": 6}, "formation_energy_ev_per_atom": {"mean": -1.79, "standard_error": 0.004, "cells": 6}, "reuss_lower_bound_on_youngs_modulus_gpa": 92.157, "neighbours": {"In": {"O": {"number": 5.485, "median_distance_angstrom": 2.146}}, "O": {"In": {"number": 1.046, "median_distance_angstrom": 2.146}, "Si": {"number": 0.208, "median_distance_angstrom": 1.639}, "Sn": {"number": 0.65, "median_distance_angstrom": 2.068}, "Zn": {"number": 1.702, "median_distance_angstrom": 1.999}}, "Si": {"O": {"number": 4.0, "median_distance_angstrom": 1.639}}, "Sn": {"O": {"number": 5.769, "median_distance_angstrom": 2.068}}, "Zn": {"O": {"number": 4.429, "median_distance_angstrom": 1.999}}}, "notes_on_the_results": {"remarks": ["HSE06's highest filled and lowest empty levels at Γ, which may be a defect's, lie 2.43, 2.41, 2.17, 2.47 eV apart in the cells. It puts the six levels on each side of the gap 1.21 eV further apart, on average, than r²SCAN does.", "No Tauc gap is given, since the fitted line ends below the cells' lowest transitions.", "The cells' own indices are 2.067, 2.100, 2.118, 2.103, and those cells' mean density is 5.981 g/cm³."]}, "run_times": ["r²SCAN response to a field in our DFT code, 4 runs (99 to 103 atoms): 28 to 44 s each on one H100."]}